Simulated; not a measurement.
{"formula": "CuPt3O8", "space_group": "R-3m", "property": "phonon spectrum", "method": {"name": "harmonic phonons by finite displacements in r²SCAN+rVV10", "program": "The DFT code for the forces and phonopy 4.13 for the interpolation, with our own scripts for the force constants and sums", "known_error": "In our tests on crystals that r²SCAN makes magnetic metals, the highest optical frequency at Γ, without any longitudinal shift, was typically 4% from the measured one and at worst 19% (12 crystals), but it gave a stable ferromagnet (hcp Co) a large imaginary mode in two programs."}, "notes": ["The force constants are from frozen waves at 4 distinct wavevectors, on a superlattice that is at least 11 Å across. The softest waves were calculated again with more k-points.", "The electrons are smeared by 0.15 eV, which weakens any anomaly that comes from the Fermi surface.", "The sums over the modes are given whether or not the crystal survives to each temperature, and leave out anharmonicity, thermal expansion, the electrons' part and the spins' part.", "The k-points can move a metal's low modes far: in our tests a denser mesh raised one by half in one metal, and made a large imaginary one real in another.", "The spectrum is that of this magnetic state, and weak moments that the real metal lacks could hide an instability.", "An instability that the Fermi surface causes between the calculated wavevectors could be missed, as could a weak one to a uniform strain.", "The Debye temperature is that of a Debye spectrum with the same mean frequency, and can lie far from the usual one, which rests on the sound waves.", "Wavevectors q are in the reciprocal axes of the conventional cell.", "The values leave out spin–orbit coupling.", "The remaining notes are on the crystal's structure and ground state.", "r²SCAN binds monovalent Cu in oxides too weakly against divalent Cu and the metal, by about 0.1 eV for each Cu atom in our test against measurement. So it makes Cu₂O unstable against CuO and Cu, though the real one is stable.", "The ground state's two gaps alone don't show whether spin–orbit coupling has inverted the bands.", "Without a U, r²SCAN+rVV10 can turn an insulating oxide or halide with moments into a metal.", "r²SCAN+rVV10 can give a metal moments that are too large, or that the real one lacks, and can choose the wrong order."], "caution": "Some of these results are doubtful; see the notes after them.", "values": {"has_imaginary_modes": false, "highest_frequency_cm-1": 632, "optical_frequencies_at_gamma_cm-1": [136, 136, 161, 171, 212, 212, 264, 264, 287, 287, 299, 437, 443, 458, 469, 469, 471, 471, 529, 529, 559, 559, 560, 563, 564, 564, 567, 572, 591, 591, 609, 609, 618], "frequencies_at_zone_boundary_cm-1": {"q = (0, 0, 3/2)": [32, 32, 63, 143, 143, 165, 169, 212, 212, 276, 276, 288, 288, 299, 431, 454, 463, 465, 465, 484, 484, 540, 540, 540, 558, 558, 558, 559, 559, 569, 584, 584, 584, 602, 602, 619], "q = (1/2, 0, 1/2)": [68, 74, 96, 123, 130, 130, 164, 201, 206, 233, 261, 272, 333, 354, 397, 416, 435, 478, 492, 494, 504, 529, 536, 538, 549, 552, 561, 571, 581, 584, 585, 590, 597, 607, 618, 630], "q = (0, 1/2, 1)": [75, 79, 100, 129, 133, 139, 162, 200, 204, 233, 263, 273, 321, 364, 408, 424, 425, 471, 479, 503, 522, 529, 545, 547, 547, 550, 561, 569, 574, 577, 584, 588, 591, 605, 615, 621]}, "dispersion_cm-1": {"(ζ, 0, 0)": {"ζ = 0": [0, 0, 0, 136, 136, 161, 171, 212, 212, 264, 264, 287, 287, 299, 437, 443, 458, 469, 469, 471, 471, 529, 529, 559, 559, 560, 563, 564, 564, 567, 572, 591, 591, 609, 609, 618], "ζ = 3/4*": [50, 56, 96, 123, 134, 146, 159, 206, 217, 259, 271, 285, 306, 313, 426, 438, 443, 469, 477, 489, 490, 533, 541, 545, 546, 564, 565, 568, 576, 577, 580, 583, 588, 606, 610, 618], "ζ = 3/2": [75, 79, 100, 129, 133, 139, 162, 200, 204, 233, 263, 273, 321, 364, 408, 424, 425, 471, 479, 503, 522, 529, 545, 547, 547, 550, 561, 569, 574, 577, 584, 588, 591, 605, 615, 621]}, "(ζ, ζ, 0)": {"ζ = 0": [0, 0, 0, 136, 136, 161, 171, 212, 212, 264, 264, 287, 287, 299, 437, 443, 458, 469, 469, 471, 471, 529, 529, 559, 559, 560, 563, 564, 564, 567, 572, 591, 591, 609, 609, 618], "ζ = 1/3*": [75, 77, 96, 130, 132, 144, 154, 186, 227, 228, 258, 258, 354, 370, 371, 419, 428, 476, 488, 508, 512, 533, 536, 536, 553, 558, 564, 570, 578, 582, 589, 592, 594, 601, 603, 632], "ζ = 1/2": [75, 79, 100, 129, 133, 139, 162, 200, 204, 233, 263, 273, 321, 364, 408, 424, 425, 471, 479, 503, 522, 529, 545, 547, 547, 550, 561, 569, 574, 577, 584, 588, 591, 605, 615, 621]}, "(0, 0, ζ)": {"ζ = 0": [0, 0, 0, 136, 136, 161, 171, 212, 212, 264, 264, 287, 287, 299, 437, 443, 458, 469, 469, 471, 471, 529, 529, 559, 559, 560, 563, 564, 564, 567, 572, 591, 591, 609, 609, 618], "ζ = 3/4*": [19, 19, 46, 140, 140, 163, 170, 212, 212, 272, 272, 288, 288, 299, 435, 447, 459, 466, 466, 477, 477, 534, 534, 545, 558, 558, 560, 561, 561, 568, 585, 587, 587, 607, 607, 617], "ζ = 3/2": [32, 32, 63, 143, 143, 165, 169, 212, 212, 276, 276, 288, 288, 299, 431, 454, 463, 465, 465, 484, 484, 540, 540, 540, 558, 558, 558, 559, 559, 569, 584, 584, 584, 602, 602, 619]}}, "density_of_states": {"bin_width_cm-1": 40, "percent_of_modes": [1, 4, 5, 8, 3, 5, 6, 3, 3, 1, 6, 6, 7, 14, 21, 7]}, "mean_frequency_cm-1": 402, "mean_frequency_by_element_cm-1": {"Cu": 227, "Pt": 202, "O": 499}, "debye_temperature_of_the_mean_frequency_K": 771, "widest_gap_cm-1": 0, "zero_point_energy_meV_per_atom": 74.7, "vibrational_free_energy_meV_per_atom": {"50 K": 74, "100 K": 73, "200 K": 65, "298 K": 51, "600 K": -26, "1000 K": -183}, "vibrational_entropy_J_per_K_mol_atoms": {"50 K": 1.4, "100 K": 4.2, "200 K": 10.7, "298 K": 16.9, "600 K": 31.4, "1000 K": 43.5}, "isochoric_heat_capacity_J_per_K_mol_atoms": {"50 K": 2.5, "100 K": 6.1, "200 K": 13.2, "298 K": 17.9, "600 K": 22.8, "1000 K": 24.1}, "isochoric_specific_heat_at_298_K_J_per_g_K": 0.277, "mean_on_site_force_constant_N_per_m": {"Cu": 226, "Pt": 702, "O": 248}, "rms_displacement_along_one_axis_at_298_K_Å": null, "rms_displacement_along_one_axis_at_0_K_Å": null, "rms_displacement_by_axis_at_298_K_Å": null}, "structure": {"cell": {"a": 6.148, "c": 12.673}, "sites": [["Cu", "3a", 0, 0, 0], ["Pt", "9e", 0.5, 0, 0], ["O", "6c", 0, 0, 0.257], ["O", "18h", 0.1643, 0.8357, 0.5932]], "relaxed_in": "r²SCAN+rVV10", "starting_structure": "a calculated one from the Alexandria database"}, "ground_state": {"method": "r²SCAN+rVV10", "program": "dft", "energy_above_hull_meV_per_atom": 113, "magnetic_order": "antiferromagnetic"}, "notes_on_the_results": {"notes": ["No mode is imaginary at the wavevectors that were calculated. Between them the interpolation dips to 6i cm⁻¹ in a few modes, which is probably its own error.", "The zone's boundary is listed only where a wave doubles the cell. The softest mode there has 76% of its kinetic energy on Pt and 16% on O, and moves the atoms mostly perpendicular to c.", "The spectrum has no gap wider than 6 cm⁻¹.", "The displacements are unsettled and may be far off, and the sums at 50 to 200 K are less sure than the rest, since they rest on the longest waves, which the interpolation makes too soft.", "It's calculated as a metal, without LO–TO splitting, so if the real crystal has a gap, the top of each band of modes may be too low.", "The forces are those of its calculated antiferromagnetic order at 0 K.", "The dispersion's lines are in the reciprocal axes of the conventional cell, and run from Γ up to the wave that doubles the primitive cell. A point with * is interpolated, which is least sure for the lowest branches, and can make a real mode imaginary. Here the interpolation may well make the lowest modes too soft."]}, "run_times": {"this_property": ["r²SCAN+rVV10 single point, 48 runs (spin-polarised): from 19 s (24 atoms, 256 k-points) to 3.9 min (24 atoms, 700 k-points) on 16 vCPUs (AMD EPYC), summing to 83 min.", "phonopy, phonon spectrum and thermal properties from given force constants (12 atoms): 2 s on 4 vCPUs (AMD EPYC).", "phonopy, phonon density of states from given force constants (12 atoms): 2 s on 4 vCPUs (AMD EPYC).", "phonopy, phonon dispersion from given force constants (12 atoms): 1 s on 4 vCPUs (AMD EPYC).", "Together these used 22 vCPU-hours."]}}